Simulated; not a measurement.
{"formula": "NaDyPd6O8", "space_group": "Pm-3", "property": "optical response and colour of a metal", "method": {"name": "r²SCAN", "program": "our DFT code", "known_error": "In our tests on 21 metals, its reflectance near 633 nm missed the measured one by 4 percentage points in the median, but by 19 to 28 in copper, TiN and AuAl₂, and in an earlier test by 38 in VN."}, "notes": ["The spectrum is that of independent particles, without local fields or spin–orbit coupling. The free electrons' damping isn't calculated, but taken as 0.1 eV. The transitions between bands are smeared by 0.1 eV, and their lifetimes, which would smooth peaks and dips, are left out.", "A reflectance is a flat surface's at normal incidence, and the colour is that of its mirror reflection in daylight. They and ε are means over polarisations. The film is free-standing and has that mean ε, and the sunlight is AM1.5G. The sphere is far smaller than the wavelength, and a value for a range is a mean over photon energy. The dip is the lowest clear local minimum from 390 to 750 nm, and its place is only rough.", "The 4f electrons of Dy are held in the core, so every transition from or to them is missing.", "The remaining notes are on the crystal's structure and ground state.", "Dy is calculated as trivalent, with its 4f electrons held in the core, so their moment and levels are left out. Its PAW file is pslibrary's, regenerated with an added f projector that was set by agreement with VASP."], "caution": "Some of these results are doubtful; see the notes after them.", "structure": {"cell": {"a": 5.752}, "sites": [["Na", "1a", 0, 0, 0], ["Dy", "1b", 0.5, 0.5, 0.5], ["Pd", "6f", 0.2492, 0, 0.5], ["O", "8i", 0.2589, 0.2589, 0.2589]], "relaxed_in": "r²SCAN", "starting_structure": "a calculated one from the Open Quantum Materials Database"}, "values": {"unscreened_plasma_energy_of_free_electrons_eV": null, "lowest_plasmon_eV": null, "interband_onset_eV": null, "reflectance_percent": {"450 nm": 34, "550 nm": 30, "633 nm": 46, "650 nm": 46}, "permittivity_at_633_nm": {"ε1": 0.83, "ε2": 13}, "dip_in_reflectance": {"wavelength_nm": 500, "reflectance_percent": 30}, "interband_ε2": {"0.5 eV": 15, "0.75 eV": 7.1, "1 eV": 6.9, "1.25 eV": 14, "1.5 eV": 11, "2 eV": 11, "3 eV": 9.8, "5 eV": 3.1}, "colour_CIELAB": {"L*": 64, "a*": 12, "b*": 0, "C*": 12}, "sunlight_absorbed_by_an_opaque_piece_percent": 62, "daylight_through_a_10_nm_film_percent": 47, "absorption_of_a_small_sphere_in_water_um2_per_um3": {"400 to 700 nm": 17, "700 to 1350 nm": 4.9}, "mean_interband_ε2_from_800_to_2500_nm": 9.9}, "ground_state": {"method": "r²SCAN", "program": "our DFT code", "energy_above_hull_meV_per_atom": 0, "magnetic_order_without_4f_moments": "none"}, "notes_on_the_results": {"notes": ["In this method it is a semimetal, whose few free carriers depend on how the Fermi level is smeared. Their plasma energy comes out about 1.0 eV, which is too rough to count as a value, and the plasmon gets none either.", "Up to 8 eV, the mean ε₂ of the transitions between bands has local peaks of 15 at 1.8 eV, 9.8 at 3.0 eV and 6.0 at 6.4 eV. It is already over 1 at 0.3 eV, the lowest energy that is looked at, so no onset is given.", "Between 0.5 and 5 eV, a small sphere of it in water absorbs with its most prominent peak at 4.49 eV, where its cross-section for each volume is 52 μm² per μm³ and ε is 1.0 + 3.9i. The sphere's plasmon needs ε₁ near −3.5 and a small ε₂.", "The remaining notes are on the crystal's structure and ground state.", "The ground state's bands, in r²SCAN, touch or overlap only slightly, and that functional can close a real gap."]}, "run_times": {"this_property": ["Our DFT code, r²SCAN single point with independent-particle optics (16 atoms, 432 k-points, 97 empty bands): 22 min on 4 vCPUs (AMD EPYC)."]}}